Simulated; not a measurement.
{"material": "amorphous Y₀.₇P₀.₃O₁.₁N₀.₄₇ on Si", "family": "amorphous insulators on silicon, germanium and other cubic channels", "design": {"channel": "Si", "host": "Y", "guest": "P", "share": 0.3, "nitrogen": 0.3}, "what": "one periodic stack of amorphous Y₀.₇P₀.₃O₁.₁N₀.₄₇ and Si(001), with two interfaces", "formula": "Y32N26O60P14Si88", "method": "A stack is periodic, with two abrupt interfaces on Si(001), and has no native oxide, interlayer, hydrogen or fixed charge. The insulator has just enough extra anions to take the electrons of the faces' cut bonds. The insulator was melted and quenched between the faces by the learned potential PET-MAD, with every mass set to 25 u, under restraints that keep the channel whole, its back bonds free of anions, the anions apart and the film unpolarised. Then r²SCAN relaxed it for up to about eight steps at one k-point, with the channel's inner planes held, and lined up the two sides by the potentials at their atoms. The insulator's edges are medians over 6 cells of the glass alone, which PET-MAD quenched and r²SCAN relaxed. They are from PBE0 with 1/ε∞ of exact exchange, in one snapshot of PET-MAD's zero-point and 300 K vibrations. The channel's edges are HSE06's at r²SCAN's lattice, with the valence edge raised as spin–orbit coupling raises r²SCAN's. The code is our DFT code, but for the channel's lattice and spin–orbit shift and the glass's ε∞, which are VASP's.", "check_against_measurements": {"summary": "This method failed its check, against internal photoemission from one group on 12 channels and photoemission from seven groups on silicon. Between channels, a change in the insulator's conduction edge over the channel's valence edge was 0.68 eV off (root mean square), where 0.5 was allowed and predicting no change gives 0.70. A change of insulator was 0.69 eV off for electrons, against 0.64, and 0.87 for holes, against 0.92. Without silica, both were about twice as far off as predicting no change. Against internal photoemission, the conduction edges of insulators other than silica lay 0.5 eV too low on silicon, on average, and 0.5 eV too high on germanium. Barriers for holes were 0.7 eV too high on average, and Al₂O₃'s and HfO₂'s on silicon 0.9 to 2.3 eV too high. Nine of the alloy channels weren't compared, SiGe among them. The channel's gap, which the barrier for electrons subtracts, is unchecked, as are the density, the permittivity and the bonds.", "properties": {}}, "caveats": ["The potential feels no long-range field, and it sets where the ions near the interface end up, and so the interface's dipole. Melting eight pairs again in r²SCAN moved their mean barriers by up to 0.7 eV, and the standard errors leave that out.", "A stack has a gap if r²SCAN gives it over 0.3 eV at its one k-point. The others are averaged in, and the mean is unsound if they are the majority.", "By our own rule, a cell is partly crystallised if its cations' strongest Bragg peak is over half a perfect crystal's. Glassy ones have 0.15 to 0.4 of it, and some lie between.", "The hybrid's gaps of these glasses can miss those of real films by about 2 eV either way. Silica's is 9.9 eV against a measured 8.9 (Afanas'ev and Stesmans, 2000)."], "against_photoemission": "This very pair wasn't compared. In the check's Y₂O₃ on Si, the insulator's conduction edge over the channel's valence edge is 0.13 eV below the median of 2 series of measurements (whose values span 0.4 eV), and the barrier for holes is 0.14 eV below the median of 2 series of measurements (whose values span 0.8 eV). Nitrogen moves the valence edge, and this design may miss by another amount.", "this_stack": {"electron_barrier_ev": 1.956, "hole_barrier_ev": 2.22, "r2scan_gap_at_one_k_point_ev": 0.707}, "mean_of_all_stacks": {"electron_barrier_ev": null, "hole_barrier_ev": null, "percent_with_a_gap": 30.0}, "partly_crystallised": false, "strongest_bragg_peak_of_the_cations": 0.184, "mean_atom_of_the_channel_faces": {"bonds_to_insulator_anions": 2.0, "bonds_to_insulator_cations": 0.0, "bonds_along_the_face": 0.0, "share_with_under_four_bonds": 0.062}, "largest_force_left_ev_angstrom": 0.087, "quench_ps": 13.8, "structure_from_learned_potential": {"lattice_angstrom": [[10.88, 0.0, 0.0], [0.0, 10.88, 0.0], [0.0, 0.0, 31.38]], "sites_fractional": [["Si", 0.9706, 0.0002, 0.4437], ["Si", 0.2703, 0.2953, 0.4219], ["Si", 0.0005, 0.5171, 0.4279], ["Si", 0.2291, 0.7192, 0.4329], ["Si", 0.5161, 0.0199, 0.4317], ["Si", 0.7138, 0.2294, 0.4354], ["Si", 0.4635, 0.4846, 0.4319], ["Si", 0.7762, 0.7858, 0.4425], ["Si", 0.1075, 0.3751, 0.3855], ["Si", 0.3744, 0.1302, 0.3902], ["Si", 0.1205, 0.8864, 0.3989], ["Si", 0.3725, 0.6285, 0.3861], ["Si", 0.6124, 0.3743, 0.3913], ["Si", 0.8647, 0.1232, 0.3931], ["Si", 0.6333, 0.8811, 0.3911], ["Si", 0.8613, 0.6377, 0.3912], ["Si", 0.9892, 0.2411, 0.3464], ["Si", 0.2461, 0.9988, 0.3497], ["Si", 0.0018, 0.756, 0.3498], ["Si", 0.2476, 0.4987, 0.3449], ["Si", 0.499, 0.2504, 0.3454], ["Si", 0.7513, 0.0011, 0.346], ["Si", 0.5049, 0.7551, 0.3471], ["Si", 0.7453, 0.5003, 0.3486], ["Si", 0.125, 0.125, 0.3034], ["Si", 0.375, 0.375, 0.3034], ["Si", 0.125, 0.625, 0.3034], ["Si", 0.375, 0.875, 0.3034], ["Si", 0.625, 0.125, 0.3034], ["Si", 0.875, 0.375, 0.3034], ["Si", 0.625, 0.625, 0.3034], ["Si", 0.875, 0.875, 0.3034], ["Si", 0.0, 0.0, 0.26], ["Si", 0.25, 0.25, 0.26], ["Si", 0.0, 0.5, 0.26], ["Si", 0.25, 0.75, 0.26], ["Si", 0.5, 0.0, 0.26], ["Si", 0.75, 0.25, 0.26], ["Si", 0.5, 0.5, 0.26], ["Si", 0.75, 0.75, 0.26], ["Si", 0.125, 0.375, 0.2167], ["Si", 0.375, 0.125, 0.2167], ["Si", 0.125, 0.875, 0.2167], ["Si", 0.375, 0.625, 0.2167], ["Si", 0.625, 0.375, 0.2167], ["Si", 0.875, 0.125, 0.2167], ["Si", 0.625, 0.875, 0.2167], ["Si", 0.875, 0.625, 0.2167], ["Si", 0.0, 0.25, 0.1734], ["Si", 0.25, 0.0, 0.1734], ["Si", 0.0, 0.75, 0.1734], ["Si", 0.25, 0.5, 0.1734], ["Si", 0.5, 0.25, 0.1734], ["Si", 0.75, 0.0, 0.1734], ["Si", 0.5, 0.75, 0.1734], ["Si", 0.75, 0.5, 0.1734], ["Si", 0.125, 0.125, 0.13], ["Si", 0.375, 0.375, 0.13], ["Si", 0.125, 0.625, 0.13], ["Si", 0.375, 0.875, 0.13], ["Si", 0.625, 0.125, 0.13], ["Si", 0.875, 0.375, 0.13], ["Si", 0.625, 0.625, 0.13], ["Si", 0.875, 0.875, 0.13], ["Si", 0.9993, 0.0022, 0.087], ["Si", 0.2467, 0.2579, 0.085], ["Si", 0.0042, 0.497, 0.0866], ["Si", 0.2483, 0.7528, 0.0881], ["Si", 0.509, 0.9989, 0.0854], ["Si", 0.7436, 0.2445, 0.0813], ["Si", 0.4971, 0.5051, 0.0856], ["Si", 0.7529, 0.7437, 0.0854], ["Si", 0.132, 0.3909, 0.0383], ["Si", 0.3749, 0.1277, 0.0454], ["Si", 0.1189, 0.8713, 0.045], ["Si", 0.3687, 0.6326, 0.0431], ["Si", 0.6153, 0.3885, 0.037], ["Si", 0.8847, 0.1196, 0.039], ["Si", 0.6419, 0.8765, 0.0402], ["Si", 0.878, 0.6134, 0.0424], ["Si", 0.9949, 0.2717, 0.9981], ["Si", 0.265, 0.9812, 0.0058], ["Si", 0.0006, 0.7432, 0.0005], ["Si", 0.2196, 0.5585, 0.9929], ["Si", 0.4246, 0.2466, 0.9856], ["Si", 0.8033, 0.955, 0.9924], ["Si", 0.4853, 0.7736, 0.0035], ["Si", 0.7852, 0.4593, 0.9975], ["P", 0.3188, 0.1488, 0.8546], ["O", 0.0021, 0.0978, 0.4812], ["Y", 0.4979, 0.5433, 0.9315], ["O", 0.3851, 0.8884, 0.9936], ["P", 0.9538, 0.5978, 0.583], ["O", 0.6747, 0.2115, 0.8916], ["O", 0.5146, 0.1826, 0.9481], ["O", 0.5393, 0.5505, 0.4701], ["N", 0.2795, 0.3647, 0.6528], ["O", 0.691, 0.5715, 0.623], ["O", 0.5058, 0.7759, 0.5541], ["Y", 0.1344, 0.9451, 0.8639], ["O", 0.7065, 0.8471, 0.581], ["Y", 0.743, 0.7635, 0.6465], ["N", 0.0439, 0.1935, 0.7828], ["O", 0.1169, 0.6137, 0.4393], ["O", 0.8834, 0.7321, 0.6963], ["Y", 0.5086, 0.0034, 0.6914], ["Y", 0.8548, 0.8162, 0.5358], ["O", 0.5193, 0.7411, 0.9539], ["N", 0.1051, 0.6523, 0.9738], ["Y", 0.0612, 0.7819, 0.6684], ["O", 0.3776, 0.6023, 0.7589], ["N", 0.8873, 0.8803, 0.463], ["Y", 0.4502, 0.9666, 0.9295], ["N", 0.4442, 0.6388, 0.8609], ["P", 0.4365, 0.7658, 0.6553], ["O", 0.5029, 0.3726, 0.996], ["O", 0.7177, 0.1824, 0.6779], ["O", 0.4521, 0.9333, 0.466], ["N", 0.5207, 0.8717, 0.8687], ["N", 0.2955, 0.0416, 0.8206], ["O", 0.5118, 0.8531, 0.7774], ["N", 0.4569, 0.3801, 0.7081], ["O", 0.7262, 0.4413, 0.7056], ["N", 0.3577, 0.8486, 0.688], ["N", 0.8941, 0.096, 0.7273], ["O", 0.174, 0.3085, 0.5181], ["O", 0.3153, 0.4392, 0.5582], ["P", 0.2978, 0.2978, 0.5443], ["O", 0.9362, 0.4782, 0.6093], ["N", 0.3728, 0.6583, 0.6279], ["O", 0.0872, 0.5764, 0.5613], ["O", 0.9839, 0.6931, 0.7763], ["Y", 0.6209, 0.2725, 0.7406], ["O", 0.0952, 0.9711, 0.6309], ["N", 0.2942, 0.8205, 0.8953], ["N", 0.4576, 0.1308, 0.875], ["O", 0.896, 0.2673, 0.8581], ["Y", 0.8827, 0.5306, 0.7386], ["O", 0.5188, 0.3593, 0.6272], ["O", 0.1356, 0.5989, 0.6778], ["O", 0.5595, 0.0118, 0.5596], ["Y", 0.8771, 0.095, 0.8139], ["O", 0.0179, 0.1735, 0.61], ["N", 0.734, 0.6515, 0.8816], ["N", 0.5111, 0.3776, 0.8876], ["O", 0.9668, 0.3297, 0.7167], ["Y", 0.7197, 0.3664, 0.837], ["O", 0.6242, 0.432, 0.5446], ["O", 0.4143, 0.1758, 0.6628], ["Y", 0.0496, 0.3706, 0.8244], ["O", 0.1249, 0.8358, 0.7366], ["Y", 0.1804, 0.512, 0.5005], ["P", 0.4144, 0.775, 0.8738], ["P", 0.7982, 0.0631, 0.6879], ["P", 0.9753, 0.0352, 0.6144], ["O", 0.1824, 0.5019, 0.8543], ["O", 0.9399, 0.0252, 0.8781], ["N", 0.9462, 0.7279, 0.6054], ["Y", 0.5465, 0.0257, 0.8116], ["Y", 0.2084, 0.1614, 0.6424], ["N", 0.87, 0.345, 0.9755], ["Y", 0.2131, 0.5327, 0.6176], ["Y", 0.855, 0.8571, 0.9026], ["N", 0.7082, 0.9536, 0.7031], ["O", 0.1271, 0.1637, 0.7081], ["O", 0.6106, 0.1256, 0.4535], ["Y", 0.7602, 0.382, 0.6332], ["O", 0.6946, 0.1897, 0.8003], ["O", 0.2906, 0.6967, 0.4804], ["N", 0.2514, 0.0352, 0.9543], ["Y", 0.3355, 0.7978, 0.7577], ["P", 0.4203, 0.3241, 0.6627], ["O", 0.2128, 0.3897, 0.7717], ["N", 0.5178, 0.8737, 0.6279], ["Y", 0.6161, 0.2276, 0.5365], ["P", 0.5372, 0.2396, 0.8991], ["Y", 0.264, 0.187, 0.7661], ["O", 0.7548, 0.0106, 0.946], ["O", 0.5505, 0.7073, 0.6817], ["P", 0.1978, 0.1667, 0.9397], ["O", 0.9727, 0.4659, 0.4757], ["N", 0.8994, 0.8391, 0.9737], ["P", 0.566, 0.885, 0.5796], ["O", 0.4747, 0.1204, 0.7501], ["O", 0.9441, 0.0014, 0.5673], ["Y", 0.2629, 0.4841, 0.7167], ["N", 0.3326, 0.4109, 0.4485], ["O", 0.3024, 0.5375, 0.9488], ["N", 0.8648, 0.0072, 0.6455], ["N", 0.7122, 0.7242, 0.4868], ["Y", 0.9622, 0.203, 0.5385], ["O", 0.7897, 0.2492, 0.5711], ["O", 0.2943, 0.2695, 0.9586], ["O", 0.0291, 0.7855, 0.886], ["Y", 0.5241, 0.5443, 0.5901], ["Y", 0.5005, 0.7515, 0.4858], ["Y", 0.1627, 0.6467, 0.9025], ["N", 0.2046, 0.1604, 0.8876], ["P", 0.0036, 0.201, 0.7336], ["Y", 0.6304, 0.7355, 0.8241], ["O", 0.7503, 0.2931, 0.481], ["Y", 0.5706, 0.5586, 0.7309], ["O", 0.3253, 0.271, 0.8285], ["O", 0.7188, 0.6679, 0.7641], ["O", 0.738, 0.9162, 0.8151], ["Y", 0.7408, 0.5102, 0.4965], ["Y", 0.8674, 0.1815, 0.9201], ["O", 0.8659, 0.6034, 0.5433], ["P", 0.07, 0.8023, 0.7809], ["O", 0.8778, 0.4485, 0.7998], ["O", 0.5795, 0.4288, 0.789], ["O", 0.2696, 0.2084, 0.58], ["O", 0.4128, 0.258, 0.5211], ["P", 0.8108, 0.5762, 0.9146], ["O", 0.715, 0.5293, 0.953], ["O", 0.9948, 0.9129, 0.7975], ["N", 0.0623, 0.2025, 0.9538], ["Y", 0.8145, 0.8439, 0.7523], ["O", 0.182, 0.7845, 0.8102], ["Y", 0.3642, 0.4703, 0.8231]]}, "structure_after_r2scan": {"lattice_angstrom": [[10.88, 0.0, 0.0], [0.0, 10.88, 0.0], [0.0, 0.0, 31.38]], "sites_fractional": [["Si", 0.9708, 0.9951, 0.4433], ["Si", 0.2703, 0.2955, 0.4221], ["Si", 0.0001, 0.5187, 0.4277], ["Si", 0.2299, 0.7179, 0.4336], ["Si", 0.516, 0.0187, 0.4322], ["Si", 0.7129, 0.2286, 0.4339], ["Si", 0.4656, 0.4806, 0.4359], ["Si", 0.7749, 0.7814, 0.4416], ["Si", 0.1064, 0.3757, 0.3859], ["Si", 0.3742, 0.1295, 0.3905], ["Si", 0.1221, 0.8852, 0.3994], ["Si", 0.376, 0.627, 0.3882], ["Si", 0.6108, 0.3745, 0.3916], ["Si", 0.8658, 0.122, 0.3936], ["Si", 0.6325, 0.8805, 0.3914], ["Si", 0.8611, 0.6381, 0.3908], ["Si", 0.9893, 0.241, 0.3463], ["Si", 0.2463, 0.998, 0.3494], ["Si", 0.0033, 0.7558, 0.3495], ["Si", 0.2498, 0.4986, 0.3458], ["Si", 0.4983, 0.2497, 0.3454], ["Si", 0.7512, 0.0009, 0.346], ["Si", 0.5043, 0.7544, 0.3473], ["Si", 0.7452, 0.4997, 0.3484], ["Si", 0.125, 0.125, 0.3034], ["Si", 0.375, 0.375, 0.3034], ["Si", 0.125, 0.625, 0.3034], ["Si", 0.375, 0.875, 0.3034], ["Si", 0.625, 0.125, 0.3034], ["Si", 0.875, 0.375, 0.3034], ["Si", 0.625, 0.625, 0.3034], ["Si", 0.875, 0.875, 0.3034], ["Si", 0.0, 0.0, 0.26], ["Si", 0.25, 0.25, 0.26], ["Si", 0.0, 0.5, 0.26], ["Si", 0.25, 0.75, 0.26], ["Si", 0.5, 0.0, 0.26], ["Si", 0.75, 0.25, 0.26], ["Si", 0.5, 0.5, 0.26], ["Si", 0.75, 0.75, 0.26], ["Si", 0.125, 0.375, 0.2167], ["Si", 0.375, 0.125, 0.2167], ["Si", 0.125, 0.875, 0.2167], ["Si", 0.375, 0.625, 0.2167], ["Si", 0.625, 0.375, 0.2167], ["Si", 0.875, 0.125, 0.2167], ["Si", 0.625, 0.875, 0.2167], ["Si", 0.875, 0.625, 0.2167], ["Si", 0.0, 0.25, 0.1734], ["Si", 0.25, 0.0, 0.1734], ["Si", 0.0, 0.75, 0.1734], ["Si", 0.25, 0.5, 0.1734], ["Si", 0.5, 0.25, 0.1734], ["Si", 0.75, 0.0, 0.1734], ["Si", 0.5, 0.75, 0.1734], ["Si", 0.75, 0.5, 0.1734], ["Si", 0.125, 0.125, 0.13], ["Si", 0.375, 0.375, 0.13], ["Si", 0.125, 0.625, 0.13], ["Si", 0.375, 0.875, 0.13], ["Si", 0.625, 0.125, 0.13], ["Si", 0.875, 0.375, 0.13], ["Si", 0.625, 0.625, 0.13], ["Si", 0.875, 0.875, 0.13], ["Si", 0.0009, 0.9998, 0.0871], ["Si", 0.2485, 0.2554, 0.0855], ["Si", 0.0054, 0.4949, 0.0867], ["Si", 0.2493, 0.7516, 0.0886], ["Si", 0.512, 0.9954, 0.086], ["Si", 0.7448, 0.2407, 0.0812], ["Si", 0.4987, 0.5018, 0.0865], ["Si", 0.7551, 0.7407, 0.0856], ["Si", 0.1336, 0.386, 0.0388], ["Si", 0.3763, 0.1216, 0.047], ["Si", 0.1198, 0.8683, 0.0453], ["Si", 0.3688, 0.6268, 0.0449], ["Si", 0.6166, 0.3844, 0.0384], ["Si", 0.8848, 0.1141, 0.0386], ["Si", 0.6435, 0.8726, 0.0406], ["Si", 0.878, 0.6087, 0.0424], ["Si", 0.9985, 0.2638, 0.9988], ["Si", 0.2691, 0.9752, 0.0069], ["Si", 0.0026, 0.7378, 0.0016], ["Si", 0.2212, 0.5523, 0.9951], ["Si", 0.4287, 0.2369, 0.987], ["Si", 0.8044, 0.9476, 0.9923], ["Si", 0.4867, 0.7655, 0.0062], ["Si", 0.7871, 0.4501, 0.9983], ["P", 0.3257, 0.1397, 0.8556], ["O", 0.0047, 0.0876, 0.4823], ["Y", 0.496, 0.532, 0.9333], ["O", 0.3875, 0.8804, 0.9955], ["P", 0.9545, 0.589, 0.5821], ["O", 0.6801, 0.1978, 0.893], ["O", 0.522, 0.1722, 0.9506], ["O", 0.5358, 0.5362, 0.4778], ["N", 0.277, 0.3597, 0.6531], ["O", 0.6812, 0.5748, 0.6193], ["O", 0.5101, 0.7655, 0.5529], ["Y", 0.1396, 0.9344, 0.8636], ["O", 0.7129, 0.8413, 0.578], ["Y", 0.7419, 0.7566, 0.6455], ["N", 0.0487, 0.18, 0.7839], ["O", 0.1153, 0.6155, 0.4405], ["O", 0.8795, 0.7144, 0.6971], ["Y", 0.5195, 0.0035, 0.6879], ["Y", 0.8608, 0.8088, 0.5336], ["O", 0.5225, 0.7269, 0.9574], ["N", 0.1089, 0.6474, 0.9759], ["Y", 0.0544, 0.7711, 0.6685], ["O", 0.3734, 0.5926, 0.7591], ["N", 0.8841, 0.8776, 0.4624], ["Y", 0.4561, 0.9558, 0.931], ["N", 0.4461, 0.626, 0.864], ["P", 0.4448, 0.7592, 0.6561], ["O", 0.5039, 0.3649, 0.9978], ["O", 0.7069, 0.1585, 0.6783], ["O", 0.4562, 0.9329, 0.4678], ["N", 0.527, 0.8583, 0.8719], ["N", 0.3027, 0.0321, 0.8218], ["O", 0.5115, 0.8323, 0.7824], ["N", 0.4519, 0.3681, 0.7098], ["O", 0.72, 0.4286, 0.7073], ["N", 0.3691, 0.8491, 0.6875], ["N", 0.895, 0.0949, 0.7273], ["O", 0.1793, 0.305, 0.5169], ["O", 0.3191, 0.4353, 0.5581], ["P", 0.3002, 0.2941, 0.5442], ["O", 0.9266, 0.4669, 0.6056], ["N", 0.3801, 0.651, 0.6292], ["O", 0.0886, 0.5659, 0.5619], ["O", 0.9914, 0.6765, 0.7759], ["Y", 0.6217, 0.2634, 0.7397], ["O", 0.0976, 0.96, 0.6328], ["N", 0.2975, 0.8119, 0.8969], ["N", 0.4628, 0.1195, 0.8773], ["O", 0.8977, 0.258, 0.8584], ["Y", 0.8785, 0.5156, 0.7373], ["O", 0.5149, 0.3621, 0.6281], ["O", 0.137, 0.5923, 0.6777], ["O", 0.5594, 0.0016, 0.5589], ["Y", 0.88, 0.084, 0.8134], ["O", 0.0169, 0.1618, 0.6124], ["N", 0.7461, 0.6494, 0.8845], ["N", 0.5186, 0.366, 0.8907], ["O", 0.9791, 0.3272, 0.7208], ["Y", 0.7176, 0.3511, 0.8366], ["O", 0.6456, 0.4146, 0.5521], ["O", 0.4158, 0.172, 0.6612], ["Y", 0.0481, 0.3632, 0.8233], ["O", 0.127, 0.8242, 0.7361], ["Y", 0.1808, 0.5089, 0.4999], ["P", 0.4177, 0.7639, 0.8757], ["P", 0.7994, 0.0494, 0.6893], ["P", 0.9777, 0.0227, 0.6161], ["O", 0.1809, 0.4902, 0.8558], ["O", 0.9458, 0.0164, 0.8777], ["N", 0.948, 0.7158, 0.6064], ["Y", 0.5491, 0.0105, 0.8117], ["Y", 0.2103, 0.154, 0.6426], ["N", 0.8735, 0.3377, 0.9765], ["Y", 0.2176, 0.5303, 0.6183], ["Y", 0.8571, 0.8495, 0.9018], ["N", 0.7135, 0.9388, 0.7062], ["O", 0.1317, 0.1569, 0.7088], ["O", 0.6118, 0.1242, 0.4544], ["Y", 0.7421, 0.38, 0.6187], ["O", 0.6952, 0.177, 0.8002], ["O", 0.291, 0.6949, 0.4813], ["N", 0.2559, 0.0286, 0.9558], ["Y", 0.3398, 0.7898, 0.7558], ["P", 0.4184, 0.3204, 0.6628], ["O", 0.2166, 0.3783, 0.7743], ["N", 0.5339, 0.8597, 0.6276], ["Y", 0.6205, 0.2091, 0.5318], ["P", 0.5436, 0.2279, 0.9012], ["Y", 0.271, 0.1762, 0.7668], ["O", 0.7573, 0.0018, 0.9456], ["O", 0.5541, 0.7009, 0.6843], ["P", 0.2032, 0.1594, 0.9403], ["O", 0.97, 0.4666, 0.4753], ["N", 0.9013, 0.8326, 0.9745], ["P", 0.5724, 0.8745, 0.5781], ["O", 0.4771, 0.1036, 0.7496], ["O", 0.9506, 0.9879, 0.5688], ["Y", 0.2571, 0.472, 0.7177], ["N", 0.3315, 0.4092, 0.4501], ["O", 0.3023, 0.5272, 0.9511], ["N", 0.8669, 0.9907, 0.6472], ["N", 0.7128, 0.7151, 0.4857], ["Y", 0.971, 0.1876, 0.5396], ["O", 0.7923, 0.2247, 0.5672], ["O", 0.2999, 0.2615, 0.9596], ["O", 0.0332, 0.7769, 0.8877], ["Y", 0.5176, 0.5468, 0.5844], ["Y", 0.503, 0.7473, 0.4837], ["Y", 0.1658, 0.6366, 0.9037], ["N", 0.2108, 0.1527, 0.8884], ["P", 0.009, 0.1936, 0.7347], ["Y", 0.6313, 0.7192, 0.8262], ["O", 0.748, 0.2941, 0.4794], ["Y", 0.5674, 0.5472, 0.7313], ["O", 0.3364, 0.2606, 0.8294], ["O", 0.7181, 0.6515, 0.7663], ["O", 0.7408, 0.9014, 0.8175], ["Y", 0.7453, 0.5028, 0.497], ["Y", 0.8744, 0.1708, 0.9201], ["O", 0.8692, 0.5999, 0.5421], ["P", 0.0735, 0.7889, 0.7803], ["O", 0.8726, 0.4361, 0.7998], ["O", 0.5749, 0.4185, 0.7905], ["O", 0.2657, 0.206, 0.5796], ["O", 0.4178, 0.2526, 0.5228], ["P", 0.8158, 0.5727, 0.9179], ["O", 0.7172, 0.5174, 0.9531], ["O", 0.9944, 0.897, 0.7971], ["N", 0.0681, 0.1961, 0.9547], ["Y", 0.8139, 0.8238, 0.7538], ["O", 0.1857, 0.7758, 0.8098], ["Y", 0.3622, 0.4619, 0.8229]]}, "definitions": "The barrier for holes is the channel's valence edge less the insulator's, and that for electrons is the insulator's conduction edge less the channel's. By our own rule, the glass's valence edge passes over one filled level for every 20 anions, which in oxides usually puts it 0.2 to 0.7 eV under the highest, and with nitrogen can put it further. Its conduction edge passes over up to as many empty levels that are spread over fewer than ten atoms.", "notes_on_the_results": {"why_null": "Most of this design's stacks have no gap, so charge can cross their interfaces and pin the line-up. The mean barriers are left null, as are those of each stack with no gap."}, "run_times": ["r²SCAN and HSE06 on the channel's crystal in our DFT code (8 atoms): 26 s on 16 vCPUs (Intel Xeon).", "melt, quench and vibrations of the glass with PET-MAD, 6 runs (103 atoms): 1,286 to 2,387 s each on 4 vCPUs (AMD EPYC, Intel Xeon).", "r²SCAN relaxation of the glass in our DFT code, 6 runs (103 atoms): 112 to 342 s each on 16 vCPUs (AMD EPYC, Intel Xeon).", "levels of the glass in our DFT code, once with HSE06 and twice with dielectric-dependent PBE0, 6 runs (103 atoms): 266 to 451 s each on 16 vCPUs (AMD EPYC, Intel Xeon).", "melt and quench of the insulator on the channel with PET-MAD, 10 runs (220 atoms): 502 to 1,107 s each on 16 vCPUs (AMD EPYC, Intel Xeon).", "r²SCAN relaxation of the stack in our DFT code, 10 runs (220 atoms): 99 to 355 s each on 16 vCPUs (AMD EPYC, Intel Xeon)."]}